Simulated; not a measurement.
{"formula": "Y2SnSi", "space_group": "Amm2", "property": "relaxed structure and formation energy", "method": {"name": "r²SCAN", "program": "dft", "known_error": "On alloys and other crystals with few anions or none in our tests, it missed measured formation enthalpies by 0.05 eV per atom and volumes by 1.5% on average. Its competing phases and elements may have used any of our builds. Put on one zero, their energies agreed within 0.13 meV per atom in nine of ten, but about one magnetic run in fifty ended in another state."}, "notes": ["A learned potential took the relaxation's first steps, and DFT finished it. No distortion of lower symmetry was looked for, except any that an order of spins or orbitals brings, so the crystal may be unstable against one.", "The values with spin–orbit coupling rest on a further run, with no atom moved. All the others leave it out.", "The hull is built from a list of measured and predicted phases of these elements, in the same method. Most of those were relaxed by a learned potential and then loosely by DFT, which in a few left the potential's cell as it was.", "In our tests the cohesive energies of 22 transition metals missed by 0.4 eV per atom on average, and a compound carries its elements' errors in proportion.", "The states at the Fermi level are averaged over about 0.1 eV.", "A label such as Y1 counts that element's sites, in the structure's order.", "The formation energy is relative to hcp Y (ferromagnetic in r²SCAN, unlike the real metal; the moments lower that metal by about 40 meV per Y atom), grey Sn and diamond Si.", "Our list of phases has no other structure of this formula, so none was compared.", "r²SCAN puts grey tin, the reference for Sn, about 0.1 eV per atom too far below white tin, the metal (against the real difference in Mehl et al., arXiv:2010.07168). So a metal's formation energy can be about 0.1 eV too high for each Sn atom, as our fit to measured intermetallics also finds, with a wide scatter. That changes its energy above the hull only where elemental Sn is a competing phase."], "structure": {"cell": {"a": 4.056, "b": 4.415, "c": 11.024}, "sites": [["Y", "2a", 0, 0, 0], ["Y", "2b", 0.5, 0, 0.2797], ["Sn", "2a", 0, 0, 0.7173], ["Si", "2b", 0.5, 0, 0.5465]], "relaxed_in": "r²SCAN", "before_relaxation": {"source": "a calculated one from the Open Quantum Materials Database", "space_group": "Amm2", "cell": {"a": 4.056, "b": 4.418, "c": 11.029}, "sites": [["Y", "2a", 0, 0, 0], ["Y", "2b", 0.5, 0, 0.2791], ["Sn", "2a", 0, 0, 0.7169], ["Si", "2b", 0.5, 0, 0.545]]}}, "values": {"formation_energy_eV_per_atom": -0.817, "energy_above_hull_meV_per_atom": 60, "cohesive_energy_eV_per_atom": 4.86, "band_gap_eV": 0.0, "states_at_fermi_level_per_eV_per_atom": 0.46, "unenhanced_sommerfeld_coefficient_mJ_per_K2_per_mol_of_atoms": 1.08, "density_g_per_cm3": 5.46, "volume_Å3_per_atom": 24.68, "magnetic_order": "none", "formation_energy_with_spin_orbit_eV_per_atom": -0.818, "band_gap_with_spin_orbit_eV": 0.0, "states_at_fermi_level_with_spin_orbit_per_eV_per_atom": 0.46, "dimensions_of_bonding": 3, "is_polar": true, "nearest_neighbours_Å": {"Sn–Si": 2.77, "Y–Si": 2.94}, "neighbours": {"Y1": "4 Si at 3.04 Å, 3 Sn (1 at 3.12 and 2 at 3.26 Å) and 2 Y at 3.69 Å", "Y2": "3 Si (1 at 2.94 and 2 at 3.39 Å), 4 Sn at 3.08 Å and 2 Y at 3.69 Å", "Sn": "2 Si at 2.77 Å (94° apart) and 7 Y (4 at 3.08, 1 at 3.12 and 2 at 3.26 Å)", "Si": "2 Sn at 2.77 Å and 7 Y (1 at 2.94, 4 at 3.04 and 2 at 3.39 Å)"}, "lowest_mixture_of_other_formulas": [{"formula": "YSi", "space_group": "Cmcm", "share_of_atoms": 0.5, "formation_energy_eV_per_atom": -0.9, "structure_is_from": "the Materials Project"}, {"formula": "YSn", "space_group": "Cmcm", "share_of_atoms": 0.5, "formation_energy_eV_per_atom": -0.853, "structure_is_by_analogy": true}], "energy_above_that_mixture_meV_per_atom": 60}, "notes_on_the_results": {"notes": ["No lower state came from starting with parallel or opposed spins."]}, "run_times": {"relaxation_and_ground_state": ["The learned potential PET-MAD, first guess at the structure, which DFT may not use (4 atoms): 9 s on 4 vCPUs (AMD EPYC).", "r²SCAN single point, 10 runs: from 9 s (4 atoms, 336 k-points, light settings) to 30 s (8 atoms, 168 k-points, spin-polarised, light settings) on 4 vCPUs (Intel Xeon), summing to 3.2 min.", "r²SCAN single point (8 atoms, 192 k-points, spin-polarised, light settings): 6 s on 16 vCPUs (AMD EPYC).", "r²SCAN relaxation (4 atoms, 420 k-points, 7 steps): 37 s on 4 vCPUs (Intel Xeon).", "r²SCAN relaxation (4 atoms, 2,048 k-points, 7 steps): 16 s on 16 vCPUs (AMD EPYC).", "r²SCAN single point with band energies (4 atoms, 480 k-points, bands at 347 k-points): 29 s on 4 vCPUs (Intel Xeon).", "r²SCAN single point with density of states (4 atoms, 1,792 k-points): 7 s on 16 vCPUs (AMD EPYC).", "r²SCAN+SOC single point with density of states (4 atoms, 1,792 k-points): 16 s on 16 vCPUs (AMD EPYC).", "Together these used 30 vCPU-minutes."]}}